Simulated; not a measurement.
{"formula": "Sn2GeTe3", "space_group": "P-3m1", "property": "band gap under pressure", "method": {"name": "r²SCAN+rVV10, from cells of slightly less and more volume with the shape and atoms relaxed, at 0 K", "program": "dft", "known_error": "In our tests of r²SCAN on nine mostly stiff crystals without moments, the gap's dE/d ln V was on average 1.0 eV from the measured one and its dE/dP 7 meV per GPa, though a soft crystal's error per GPa can be many times that."}, "notes": ["The remaining notes are on the crystal's structure and ground state.", "The ground state's two gaps alone don't show whether spin–orbit coupling has inverted the bands."], "caution": "Some of these results are doubtful; see the notes after them.", "structure": {"cell": {"a": 4.376, "c": 10.744}, "sites": [["Sn", "2d", "1/3", "2/3", 0.3258], ["Ge", "1a", 0, 0, 0], ["Te", "1b", 0, 0, 0.5], ["Te", "2d", "1/3", "2/3", 0.8475]], "relaxed_in": "r²SCAN+rVV10", "starting_structure": "a calculated one from the Materials Project"}, "values": {"gap_slope_with_pressure_meV_per_GPa": -83.5, "gap_slope_with_log_volume_eV": 4.13, "least_direct_gap_slope_with_log_volume_eV": 2.89, "hydrostatic_bulk_modulus_GPa": 49.5}, "ground_state": {"method": "r²SCAN+rVV10", "program": "dft", "energy_above_hull_meV_per_atom": 21, "band_gap_eV": 0.11, "band_gap_with_spin_orbit_eV": 0.06, "magnetic_order": "none"}, "notes_on_the_results": {"notes": ["With 1% less and more volume (steps of 0.01 in ln V), and the shape and atoms relaxed, the pressure changes by +0.51 and −0.48 GPa, which is a bulk modulus of 49.5 GPa. Each 1% of volume changes a by 0.34% and c by 0.32%.", "The r²SCAN+rVV10 gap changes by −43 meV when squeezed and by +40 meV when stretched, so dE/d ln V is 4.13 eV and dE/dP is −83.5 meV per GPa.", "The least direct gap changes by −30 meV when squeezed and by +28 meV when stretched, so its dE/d ln V is 2.89 eV and its dE/dP is −58.4 meV per GPa.", "Spin–orbit coupling more than halves the gap in r²SCAN+rVV10, so these values, which leave it out, may be far off.", "The remaining notes are on the crystal's structure and ground state.", "Learned potentials relaxed some other structures of this formula and put them higher, and DFT didn't calculate them, so one may still be lower.", "In r²SCAN+rVV10, a gap as narrow as this crystal's is often half the real one, or less."]}, "run_times": {"this_property": ["r²SCAN+rVV10 relaxation in a fixed cell, 5 runs (6 atoms, 243 k-points): from 5 s to 8 s (both of those: 3 steps) on 16 vCPUs (AMD EPYC), summing to 33 s.", "r²SCAN+rVV10 single point with band energies, 3 runs (6 atoms, 144 k-points, bands at 71 k-points): 12 s each on 4 vCPUs (AMD EPYC), summing to 36 s.", "Together these used 11 vCPU-minutes."]}}